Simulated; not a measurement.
{"formula": "Co2Se", "space_group": "Cmcm", "property": "band gap", "method": {"name": "HSE06, without phonons or spin–orbit coupling", "program": "dft", "known_error": "In our tests HSE06 left no gap in two magnets that are measured to have one of about 1 eV or more."}, "notes": ["The calculation keeps the crystal's symmetry, so it could miss a gap that needs orbitals or charges to order, or atoms to pair.", "The remaining notes are on the crystal's structure and ground state.", "r²SCAN+rVV10 can give a metal moments that are too large, or that the real one lacks, and can choose the wrong order.", "r²SCAN puts the magnetic metals Cr, Fe and Co too low in energy beside many of their compounds, so this crystal's energy above the hull may be too high."], "caution": "The crystal's structure or ground state is in some doubt; see the notes after the results.", "values": {"band_gap_eV": 0.0}, "structure": {"cell": {"a": 3.574, "b": 14.639, "c": 3.586}, "sites": [["Co", "4c", 0, 0.051, 0.25], ["Co", "4c", 0, 0.4429, 0.25], ["Se", "4c", 0, 0.6612, 0.25]], "relaxed_in": "r²SCAN+rVV10", "starting_structure": "a calculated one from the Alexandria database"}, "ground_state": {"method": "r²SCAN+rVV10", "program": "dft", "energy_above_hull_meV_per_atom": 134, "band_gap_eV": 0.0, "magnetic_order": "ferromagnetic", "kind_of_order_is_decided_in_this_method": false}, "notes_on_the_results": {"notes": ["Neither spin has a gap at the Fermi level in HSE06.", "The remaining notes are on the crystal's structure and ground state.", "The magnetic order is undecided, since the lowest states are too close to rank with confidence."]}, "run_times": {"this_property": ["HSE06 single point with band energies, 2 runs (6 atoms, 216 k-points, bands at 11 k-points, spin-polarised): 50 to 61 s each on 16 vCPUs (AMD EPYC).", "PBEsol+U single point, 5 runs (6 atoms, 36 k-points, spin-polarised): 6 to 14 s each on 4 vCPUs (AMD EPYC), summing to 46 s.", "PBEsol+U search for the lowest filling of the orbitals (6 atoms, 36 k-points, spin-polarised, light settings): 36 s on 4 vCPUs (AMD EPYC).", "PBEsol+U single point, 2 runs (6 atoms, 36 k-points, spin-polarised): 9 to 20 s each on 4 vCPUs (AMD EPYC).", "Together these used 37 vCPU-minutes."]}}